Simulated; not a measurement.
{"title": "On InF₃(01-12), one In atom takes 2 CO", "sort": "ligand addition", "process": "A model of a step in thermal atomic layer etching. Materials and reagents are varied systematically, so this pair needn't be a known or workable etch.", "surface": "InF₃(01-12). The reacting atom is one of the top In atoms, chosen for its low coordination. It starts with 6 F as neighbours, of which no F is terminal.", "notation": "Each energy is that of its equation's right side less the left, so it's negative where energy is released. What isn't in square brackets is a gas.", "series": [{"series": "On fluorides and fluorinated surfaces, a metal atom takes 2 CO", "what_changes": "the surface", "here": "InF₃(01-12)"}, {"series": "On InF₃(01-12), one In atom takes 2 of a neutral base", "what_changes": "the ligand", "here": "CO"}, {"series": "On InF₃(01-12), one In atom takes one CO after another", "what_changes": "their number", "here": 2}], "method": {"slab": "The slab was cut from the crystal, at r²SCAN+rVV10's lattice, as a stoichiometric and nonpolar one whose ending the learned potential PET-MAD chose. Both its sides were relaxed in r²SCAN+rVV10 before its lowest atoms were held. As it relaxed, the face rebuilt itself, so that its top octahedra share edges in pairs, and none has a terminal F. For this record DFT relaxed all but the 24 held atoms of the slab's 96 (In₂₄F₇₂), in a periodic cell of 11.46 by 11.74 Å at 61° (1.17 nm²) that is 30 Å high.", "dft": "Plane-wave PAW DFT in our DFT code, with a cutoff of 570 eV (around which the plane waves fade out), the Γ point alone, Gaussian smearing of 0.02 eV and a dipole correction. Each gas is one molecule in a box, at the same cutoff. Structures were converged on r²SCAN+rVV10's own forces, to 0.03 eV/Å unless a doubt says otherwise, by our optimiser, in which a learned potential only chooses the next point. Each energy is then a single point with a search for lower electronic states, magnetic ones included. The values in HSE06-D3(BJ), rev-vdW-DF2, RPBE and ωB97M-V are such single points on r²SCAN+rVV10's structures, and not those methods' own minima or saddles. RPBE has no dispersion term, so can put a state that dispersion binds, as it does a large adsorbed molecule, far too high.", "search": "Each changed surface was searched with the potential PET-MAD-S 1.6, learned from r²SCAN without spin, with D3(BJ) added, in 144 to 480 relaxations from random starts, short hot dynamics, ligands placed anew and hops of anions. Only forms in which every ligand is whole and bonded to the reacting atom, and no other metal atom has moved by over 1.6 Å, were counted. Those counts include a deeper search, from new starts and with more moves of anions, for the surface with 2 CO on its In atom and the surface without its In atom and 3 F. The vacancy was also searched without the limit on moves, which found nothing over 0.1 eV below the given form. More starts were then made from these states' forms and their relatives' (with other ligands, or more or fewer, on this slab or a like one), and most were first relaxed and ranked with a second learned potential. Such a start led DFT to the given form of [the surface without its In atom and 3 F]. This record's counts and times leave out that ranking, and the starts that weren't kept. Molecules' shapes and spins were searched with the learned potential OrbMol-v2. DFT relaxed the lowest one or few of each, and its own lowest is given. A lower form may exist.", "crystal": "The bulk crystal is InF₃ in the space group R-3c, relaxed in r²SCAN+rVV10, with a 5×5×5 mesh of k-points."}, "known_errors": ["This sort of step hasn't been checked against measurements on surfaces.", "A search with twice the effort and another seed led DFT to a form of one of the changed surfaces over 0.1 eV lower in 11 of 46 repeated cases (by up to 1.33 eV). Those repeats were made without any deeper search. On halides, slabs with 1.5 to 2.1 times the atoms changed 12 cases' energies by 0.076 eV on average (2.1% of their mean size), and by at most 0.22. VASP, on the same structures and where it found the same total moments, changed 26 cases' energies by 0.035 eV on average (1.3% of their mean size), and by at most 0.18. A finer k-mesh changed 24 cases' energies by 0.007 eV on average (0.2% of their mean size), and by at most 0.08.", "With two or more ligands on the atom, one search alone can miss a far lower form. ", "Molecules and crystals passed our check of the changes between like cases, against measured or tabulated enthalpies, which include the vibrations that these energies lack. r²SCAN+rVV10's mean errors, with their shares of the enthalpies' mean size, were 0.17 eV (5%) for 19 sublimations of halides, 0.10 eV (9%) for 13 gaseous dimers and adducts, 0.31 eV (33%) for 9 gas reactions that each exchange two to four F for Cl (half of it from InF₃ alone) and 0.33 eV (35%) for 4 reactions that form gaseous acetylacetonates. In the first two groups its values mostly lie above the enthalpies. On r²SCAN+rVV10's structures the four shares were 4, 8, 50 and 52% in HSE06-D3(BJ); 11, 10, 39 and 46% in rev-vdW-DF2; 43, 42, 41 and 53% in RPBE; 4, 5, 35 and 24% in ωB97M-V.", "Energies are electronic ones, extrapolated to no smearing, with no zero-point, thermal or entropy terms and no spin–orbit coupling. They hold for this slab and coverage, and the slab's size wasn't varied for this case.", "These are differences between minima. No barrier was calculated, nor any decomposition of the ligands, and each gas is the one written molecule, though some would condense or form larger ones."], "values": [{"quantity": "energy to take up the last ligand", "definition": "[the surface with 1 CO on its In atom] + CO → [the surface with 2 CO on its In atom]", "eV": {"r²SCAN+rVV10": 0.83, "HSE06-D3(BJ)": 1.13, "rev-vdW-DF2": 0.95, "RPBE": 1.92, "ωB97M-V": 1.05}, "agreement": "The 4 methods with dispersion agree on the sign, and span 0.30 eV, or 36% of r²SCAN+rVV10's value. RPBE, without dispersion, has the same sign as r²SCAN+rVV10."}, {"quantity": "energy for the atom to leave with its ligands", "definition": "[the surface with 2 CO on its In atom] → [the surface without its In atom and 3 F] + InF₃(CO)₂", "eV": {"r²SCAN+rVV10": 3.33, "HSE06-D3(BJ)": 2.62, "rev-vdW-DF2": 2.32, "RPBE": -0.02, "ωB97M-V": 2.99}, "agreement": "The 4 methods with dispersion agree on the sign, and span 1.01 eV, or 30% of r²SCAN+rVV10's value."}, {"quantity": "energy for the atom to leave as its plain halide", "definition": "[the starting surface] → [the surface without its In atom and 3 F] + InF₃", "eV": {"r²SCAN+rVV10": 4.86, "HSE06-D3(BJ)": 4.41, "rev-vdW-DF2": 3.85, "RPBE": 2.49, "ωB97M-V": 4.68}, "agreement": "The 4 methods with dispersion agree on the sign, and span 1.01 eV, or 21% of r²SCAN+rVV10's value. RPBE, without dispersion, has the same sign as r²SCAN+rVV10."}, {"quantity": "energy of the whole removal from this site", "definition": "[the starting surface] + 2 CO → [the surface without its In atom and 3 F] + InF₃(CO)₂", "eV": {"r²SCAN+rVV10": 3.84, "HSE06-D3(BJ)": 3.5, "rev-vdW-DF2": 3.03, "RPBE": 1.96, "ωB97M-V": 3.78}, "agreement": "The 4 methods with dispersion agree on the sign, and span 0.81 eV, or 21% of r²SCAN+rVV10's value. RPBE, without dispersion, has the same sign as r²SCAN+rVV10."}, {"quantity": "energy of the whole removal from the bulk crystal", "definition": "[one In atom's share of the bulk crystal] + 2 CO → InF₃(CO)₂", "eV": {"r²SCAN+rVV10": 2.65, "HSE06-D3(BJ)": 2.42, "rev-vdW-DF2": 2.12, "RPBE": 1.42, "ωB97M-V": 2.62}, "agreement": "The 4 methods with dispersion agree on the sign, and span 0.53 eV, or 20% of r²SCAN+rVV10's value. RPBE, without dispersion, has the same sign as r²SCAN+rVV10."}], "notes": ["In the search for the surface with 2 CO on its In atom, the learned potential met a form 1.10 eV below its own lowest, in which a ligand was no longer bonded to the reacting atom, and which DFT didn't calculate. That form was passed over, so the state may be metastable.", "With 2 CO, 1 CO lies under the surface, and no way there was calculated. So that state's energy isn't that of binding on top.", "In r²SCAN+rVV10 the last CO's uptake costs energy. Only forms that hold it on this In atom were counted, so that state may be a forced one, whose energy includes the cost of opening the site, or a lower form was missed. The bonds that tie the atom to the surface fall from 6 to 5."], "states": {"about": "All of these are r²SCAN+rVV10's, unless a key names another method. An atom's number is its place in the cell, and a bonded neighbour is any atom within about 1.3 times the sum of the covalent radii. A slab's gap and edges are those of the whole thin slab at its k-points, surface states and underside included, so they aren't the material's own. Where a molecule has no bound empty level, its LUMO is a state of its box. The dipole is the whole cell's, and is positive where its positive end is on top. Numbers differ from state to state. Positions are those of the reacting atom, its ligands and their bonded neighbours, or of the atoms around a vacancy, with the vacuum along +z.", "each": [{"state": "the starting surface", "formula": "In₂₄F₇₂", "bonded_neighbours_Å": {"In22": "F41 2.08, F42 2.08, F74 2.09, F86 2.09, F88 2.10, F91 2.13"}, "bonds_that_tie_it_to_the_surface_Å": {"In22": [2.08, 2.08, 2.09, 2.09, 2.1, 2.13]}, "bader_charges_e": {"In22": 2.23}, "gap_eV": {"r²SCAN+rVV10": 4.75, "HSE06-D3(BJ)": 6.19}, "band_edges_from_the_vacuum_eV": {"r²SCAN+rVV10": {"highest_filled": -9.62, "lowest_empty": -4.87}, "HSE06-D3(BJ)": {"highest_filled": -10.73, "lowest_empty": -4.55}}, "dipole_e_Å": -0.01, "positions_Å": "In22 2.01 -0.08 14.93; F41 0.46 1.10 15.64; F42 1.37 0.62 13.08; F74 3.32 1.38 15.64; F86 3.42 -1.03 13.72; F88 0.45 -1.48 14.90; F91 3.22 -1.28 16.20"}, {"state": "the surface with 1 CO on its In atom", "formula": "In₂₄COF₇₂", "other_starts_relaxed_by_dft_lie_higher_by_eV": [0.07], "bonded_neighbours_Å": {"In22": "F74 2.09, F86 2.10, F88 2.10, F41 2.11, F42 2.11, F91 2.22, C97 2.55"}, "bonds_that_tie_it_to_the_surface_Å": {"In22": [2.09, 2.1, 2.1, 2.11, 2.11, 2.22]}, "ligands'_bonds_to_metal_atoms_Å": ["CO: C97–In22 2.55"], "rise_from_its_starting_place_Å": 0.12, "bader_charges_e": {"In22": 2.22, "C97": 1.23, "sum over the ligands": 0.07}, "gap_eV": {"r²SCAN+rVV10": 4.77, "HSE06-D3(BJ)": 6.19}, "dipole_e_Å": 0.21}, {"state": "the surface with 2 CO on its In atom", "formula": "In₂₄C₂O₂F₇₂", "other_starts_relaxed_by_dft_lie_higher_by_eV": [0.0], "bonded_neighbours_Å": {"In22": "F74 2.04, F86 2.11, F41 2.12, F42 2.19, F91 2.23, C97 2.25, C99 2.49"}, "bonds_that_tie_it_to_the_surface_Å": {"In22": [2.04, 2.11, 2.12, 2.19, 2.23]}, "ligands'_bonds_to_metal_atoms_Å": ["CO: C97–In22 2.25", "CO: C99–In22 2.49"], "rise_from_its_starting_place_Å": 0.18, "bader_charges_e": {"In22": 2.15, "C97": 1.22, "C99": 1.24, "sum over the ligands": 0.13}, "gap_eV": {"r²SCAN+rVV10": 4.34, "HSE06-D3(BJ)": 5.62}, "band_edges_from_the_vacuum_eV": {"r²SCAN+rVV10": {"highest_filled": -9.03, "lowest_empty": -4.69}, "HSE06-D3(BJ)": {"highest_filled": -10.0, "lowest_empty": -4.38}}, "dipole_e_Å": 0.06, "positions_Å": "In22 2.29 0.04 15.11; F41 0.45 1.01 15.46; F42 1.55 0.60 13.12; F74 3.40 1.59 15.85; F86 3.63 -0.90 13.78; F91 3.72 -1.25 16.24; C97 1.07 -1.67 14.31; O98 0.53 -2.27 13.52; C99 1.58 -0.38 17.46; O100 1.31 -0.61 18.52"}, {"state": "CO", "formula": "CO", "bader_charges_e": {"C1": 1.21}}, {"state": "the surface without its In atom and 3 F", "formula": "In₂₃F₆₉", "other_starts_relaxed_by_dft_lie_higher_by_eV": [0.22, 0.49, 0.71, 0.75], "bonded_neighbours_Å": {"F41": "In21 2.05, In8 2.10", "In21": "F40 1.93, F34 2.05, F41 2.05, F81 2.09, F69 2.09", "F40": "In21 1.93", "F84": "In9 2.07, In23 2.17", "F72": "In20 2.10, In17 2.14", "In23": "F59 2.07, F75 2.09, F68 2.10, F87 2.10, F74 2.15, F84 2.17", "F87": "In23 2.10, In9 2.14", "In9": "F84 2.07, F77 2.09, F82 2.10, F88 2.10, F43 2.10, F87 2.14"}, "gap_eV": {"r²SCAN+rVV10": 3.93, "HSE06-D3(BJ)": 5.39}, "dipole_e_Å": -0.36, "positions_Å": "In9 -5.19 -0.58 14.92; In21 -0.12 1.24 14.42; In23 -7.16 -3.26 14.96; F40 -0.06 1.31 16.34; F41 1.30 0.51 13.12; F72 3.00 3.24 15.85; F84 -6.94 -1.30 14.07; F87 -6.02 -2.05 16.24"}, {"state": "InF₃(CO)₂", "formula": "InC₂O₂F₃", "bonded_neighbours_Å": {"In1": "F3 1.95, F4 1.95, F2 1.95, C7 2.53, C5 2.53"}, "bader_charges_e": {"In1": 2.04, "F2": -0.73, "F3": -0.73, "F4": -0.73, "C5": 1.22, "C7": 1.22}, "homo_lumo_gap_eV": {"r²SCAN+rVV10": 5.44, "HSE06-D3(BJ)": 7.13}, "positions_Å": "In1 8.40 9.01 9.01; F2 9.21 7.83 7.69; F3 6.47 8.97 9.30; F4 9.51 10.23 10.05; C5 8.10 10.79 7.23; O6 7.97 11.57 6.44; C7 8.72 7.22 10.78; O8 8.87 6.43 11.55"}, {"state": "InF₃", "formula": "InF₃", "bonded_neighbours_Å": {"In1": "F4 1.92, F3 1.92, F2 1.92"}, "bader_charges_e": {"In1": 2.05, "F4": -0.68}}]}, "run_times": ["r²SCAN+rVV10 relaxation in our DFT code, with the learned potential PET-MAD choosing the steps, 15 runs (92 to 100 atoms): 27 to 180 s each on 16 vCPUs (AMD EPYC, AMD EPYC 9755, Intel Xeon).", "r²SCAN+rVV10 single point in our DFT code, with a search for lower electronic states, 15 runs (92 to 100 atoms): 34 to 264 s each on 16 vCPUs (AMD EPYC, AMD EPYC 9755, Intel Xeon, Intel Xeon 6975P-C).", "search for low forms with the learned potential PET-MAD and D3(BJ), 7 runs (92 to 100 atoms): 1,181 to 2,756 s each on 16 vCPUs (AMD EPYC).", "search for low forms with the learned potential PET-MAD and D3(BJ) (96 atoms): 1,426 s on 32 vCPUs (AMD EPYC).", "rev-vdW-DF2 single point in our DFT code, with a search for lower electronic states, 5 runs (92 to 100 atoms): 29 to 84 s each on 16 vCPUs (AMD EPYC, AMD EPYC 9755, Intel Xeon).", "RPBE single point in our DFT code, with a search for lower electronic states, 5 runs (92 to 100 atoms): 19 to 62 s each on 16 vCPUs (AMD EPYC, AMD EPYC 9755, Intel Xeon).", "HSE06-D3(BJ) single point in our DFT code, with a search for lower electronic states, 2 runs (92 to 96 atoms): 15 s each on one H200.", "ωB97M-V single point in our DFT code, with a search for lower electronic states, 2 runs (92 to 96 atoms): 20 to 52 s each on one H200.", "HSE06-D3(BJ) single point in our DFT code, with a search for lower electronic states, 2 runs (98 to 100 atoms): 173 to 204 s each on 16 vCPUs (AMD EPYC).", "ωB97M-V single point in our DFT code, with a search for lower electronic states, 2 runs (98 to 100 atoms): 447 to 684 s each on 16 vCPUs (AMD EPYC).", "search for a molecule's low forms with the learned potential OrbMol-v2, 3 runs (3 to 8 atoms): 7 to 27 s each on 8 vCPUs (AMD EPYC).", "r²SCAN+rVV10 relaxation of a molecule in our DFT code, with the learned potential OrbMol-v2 choosing the steps, 3 runs (2 to 8 atoms): 11 to 24 s each on 16 vCPUs (AMD EPYC).", "r²SCAN+rVV10 single point of a molecule in our DFT code, with a search for lower electronic states, 3 runs (2 to 8 atoms): 34 to 65 s each on 8 vCPUs (AMD EPYC, Intel Xeon).", "rev-vdW-DF2 single point of a molecule in our DFT code, with a search for lower electronic states, 3 runs (2 to 8 atoms): 18 to 99 s each on 8 vCPUs (AMD EPYC, Intel Xeon).", "RPBE single point of a molecule in our DFT code, with a search for lower electronic states, 3 runs (2 to 8 atoms): 11 to 24 s each on 8 vCPUs (AMD EPYC, Intel Xeon).", "HSE06-D3(BJ) single point of a molecule in our DFT code, with a search for lower electronic states, 2 runs (2 to 4 atoms): 18 to 23 s each on 8 vCPUs (AMD EPYC).", "ωB97M-V single point of a molecule in our DFT code, with a search for lower electronic states, 2 runs (2 to 4 atoms): 58 to 92 s each on 8 vCPUs (AMD EPYC).", "HSE06-D3(BJ) single point in our DFT code, with a search for lower electronic states (92 atoms): 12 s on one H100.", "ωB97M-V single point in our DFT code, with a search for lower electronic states (92 atoms): 25 s on one H100.", "HSE06-D3(BJ) single point of a molecule in our DFT code, with a search for lower electronic states (8 atoms): 31 s on 16 vCPUs (AMD EPYC).", "ωB97M-V single point of a molecule in our DFT code, with a search for lower electronic states (8 atoms): 111 s on 16 vCPUs (Intel Xeon).", "r²SCAN+rVV10 single point of the bulk crystal in our DFT code, with a search for lower electronic states (8 atoms): 4 s on 16 vCPUs (AMD EPYC).", "rev-vdW-DF2 single point of the bulk crystal in our DFT code, with a search for lower electronic states (8 atoms): 5 s on 16 vCPUs (AMD EPYC).", "RPBE single point of the bulk crystal in our DFT code, with a search for lower electronic states (8 atoms): 4 s on 16 vCPUs (AMD EPYC).", "HSE06-D3(BJ) single point of the bulk crystal in our DFT code, with a search for lower electronic states (8 atoms): 83 s on 16 vCPUs (AMD EPYC).", "ωB97M-V single point of the bulk crystal in our DFT code, with a search for lower electronic states (8 atoms): 22 s on one H200."]}